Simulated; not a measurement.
{"formula": "Cs3Rb2KAs2", "space_group": "P3m1", "property": "Bader charges", "method": {"name": "r²SCAN+rVV10, with Bader's analysis of the density", "program": "our DFT code", "known_error": "In our tests on over 100 crystals, our DFT code's and VASP's mean charges of an element differed by 0.01 e in the median, and by about 0.3 e at most, in perchlorates, where our DFT code's match a calculation with all the electrons."}, "notes": ["A Bader charge is not an oxidation state: in a salt it's usually smaller, and in an alloy it also counts how the atoms share the space.", "Our own script averages the atoms' charges, and gives any maximum of the density on a bond between two like atoms of a non-metal or metalloid to those atoms."], "caution": "The crystal's structure or ground state is in some doubt; see the notes after the results.", "values": {"mean_charges_e": {"Cs": 0.61, "Rb": 0.66, "K": 0.72, "As": -1.93}, "mean_basin_volumes_Å3": {"Cs": 43.4, "Rb": 34.2, "K": 27.3, "As": 59.7}}, "structure": {"cell": {"a": 6.042, "c": 11.003}, "sites": [["Cs", "1a", 0, 0, 0], ["Cs", "1a", 0, 0, 0.3354], ["Cs", "1b", "1/3", "2/3", 0.5059], ["Rb", "1c", "2/3", "1/3", 0.1562], ["Rb", "1c", "2/3", "1/3", 0.6765], ["K", "1b", "1/3", "2/3", 0.8433], ["As", "1a", 0, 0, 0.6739], ["As", "1b", "1/3", "2/3", 0.1603]], "relaxed_in": "r²SCAN+rVV10", "starting_structure": "a calculated one from the Open Quantum Materials Database"}, "ground_state": {"method": "r²SCAN+rVV10", "program": "our DFT code", "energy_above_hull_meV_per_atom": 21, "magnetic_order": "none"}, "notes_on_the_results": {"notes": ["The remaining notes are on the crystal's structure and ground state.", "In r²SCAN+rVV10, a gap as narrow as this crystal's is often half the real one, or less."]}, "run_times": {"this_property": ["Our DFT code, r²SCAN+rVV10 single point with Bader charges (8 atoms, 144 k-points): 37 s on 4 vCPUs (Intel Xeon)."]}}